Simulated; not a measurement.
{"material": "amorphous SiO₂/largely crystalline HfO₂ with an oxide layer of 75% Sc and 25% In", "family": "dipole layers between amorphous silica and largely crystalline hafnia", "design": {"dopant": "Sc", "codopant": "In", "share": 25}, "added_cations_1e14_per_cm2": {"In": 1.81, "Sc": 5.44}, "method": "Learned potentials made this structure. NEP89 quenched the two films, and PET-MAD relaxed them, and then, with every mass set to 25 u, melted the middle of the stack at 5000 K, held it at 3200 K for 4.5 ps, cooled it to 1400 K in 9 ps and then to 100 K, and relaxed it. r²SCAN at 500 eV (PAW, Γ point, dipole correction) then relaxed it for up to 12 steps, towards 0.12 eV/Å. Atoms tagged 0 stayed where the potentials put them, and those tagged 2 moved as one body. The undoped stacks' and crystalline oxides' values were calculated beforehand in the DFT code, with the same PAW files. A threshold shift is the vacuum step of a blank, which is the same stack with a layer of HfO₂, less this stack's.", "check_against_measurements": "This method missed its check: for six elements, differences between mean shifts were 0.32 V off, where 0.25 was allowed and predicting no change gives 0.44. That supports a large change's direction, and not its size. The other quantities are unchecked. No measured shift was compared for In. Measured with Sc alone, in other stacks: −0.05 V for a whole film of its oxide, with fixed charge taken out (Adachi et al., ECS Transactions 11(4), 157, 2007).", "limits": "There is no silicon channel, gate metal or fixed charge, and the layer was put at the interface by hand. The potentials have no explicit long-range electrostatics. PET-MAD's energies favour large dipoles more than r²SCAN's do, so it probably exaggerates differences between layers. The slab's free faces can set its gap. The melt's height is fixed by an assumed volume for each oxide, which the added thickness mostly repeats.", "note": "This is one small glass. Its step scatters from glass to glass by 0.6 to 1.2 V, depending on the layer, so only the mean of many is a prediction. A state's shares are as the DFT code divides it among the atoms, and another division would give other shares.", "zero_of_the_shifts": "The blank only adds HfO₂ to HfO₂, which should shift nothing, yet its vacuum step lies 0.26 ± 0.05 V from that of the stack with no layer, for an unknown cause. So the zero of these shifts is unsure by about that much, and those from the blank were mostly more negative than the measured ones. This layer's mean shift is negative from the blank and positive from the stack with no layer, so the calculation doesn't show which way it moves a threshold.", "threshold_shift_of_all_cells_V": {"mean": -0.006, "standard_error": 0.071, "cells": 124, "mean_from_the_stack_with_no_layer": 0.261}, "r2SCAN": {"vacuum_step_hafnia_less_silica_eV": -2.803, "slab_gap_eV": 3.09, "highest_filled_state_shares": {"O": 0.94, "Si": 0.02, "Hf": 0.0, "In": 0.0, "Sc": 0.03}, "lowest_empty_state_shares": {"O": 0.49, "Si": 0.01, "Hf": 0.15, "In": 0.27, "Sc": 0.08}, "threshold_shift_V": 1.776, "largest_force_left_eV_per_angstrom": 0.061, "dopants": {"In": {"effective_coordination_number": 5.19, "oxygen_bond_angstrom": 2.161, "share_of_its_oxygens_on_Si": 0.18, "share_of_its_oxygens_on_Hf": 0.73}, "Sc": {"effective_coordination_number": 4.69, "oxygen_bond_angstrom": 2.047, "share_of_its_oxygens_on_Si": 0.32, "share_of_its_oxygens_on_Hf": 0.72}}, "Si_O_Si_bridges": 44, "oxygens_on_one_Si": 9, "O_O_bonds": 0}, "structure_from_the_learned_potentials": {"cell_angstrom": [10.5, 10.5, 29.0], "elements": "O Si O Si O O O O O O Si O Si O O O O Si O Si O O O Si O O Si O O O O Si Si Si O O Si O Si O O O O O O O Si Si Si O Si O Si Si O Si O O O O Si O Si Si O O O O O O Si O O Hf O O O O O O O Hf O O Hf O O Hf Hf Hf Hf O O O O O Hf O O O O O Hf O Hf Hf Hf O Hf O Hf Hf O O O Hf O Hf Hf O O O O Hf O O O O O O Hf O O Hf O O Hf O O Hf Hf O O O O In O O Sc O O O O O O O Sc In Sc O Sc Sc O Sc", "tags": "10001100010110110101101110011001111100011100111000100111100001000000010011211212221112221112221121211221212112211211211221221222211222112112221111111111111111111111", "positions_angstrom": [[1.619, 3.588, 10.029], [8.499, 0.38, 6.552], [6.005, 5.307, 8.144], [9.253, 5.872, 7.087], [6.86, 9.569, 11.842], [6.608, 3.72, 10.371], [2.183, 1.842, 8.332], [8.112, 10.235, 7.995], [0.698, 2.908, 6.412], [6.257, 8.943, 9.378], [9.8, 2.844, 7.259], [9.583, 5.34, 10.634], [1.046, 2.187, 9.425], [5.594, 0.103, 7.525], [3.562, 2.374, 11.437], [8.987, 0.431, 11.372], [1.512, 9.627, 8.001], [6.543, 8.306, 10.84], [10.091, 1.973, 8.596], [9.258, 6.81, 10.012], [4.206, 4.142, 9.56], [7.318, 10.379, 5.54], [6.802, 0.921, 9.906], [3.132, 3.774, 10.728], [6.667, 6.558, 15.191], [7.854, 5.862, 6.254], [1.434, 7.113, 6.238], [0.765, 9.561, 11.965], [2.551, 8.529, 9.986], [1.994, 0.681, 5.972], [9.397, 4.352, 7.625], [1.38, 8.322, 11.133], [0.046, 0.516, 11.801], [1.016, 2.687, 13.741], [9.319, 5.658, 13.27], [5.186, 7.611, 11.425], [5.011, 2.874, 6.337], [5.503, 6.865, 6.036], [4.252, 7.87, 6.044], [7.867, 7.363, 10.688], [3.925, 9.703, 12.495], [0.933, 1.131, 10.61], [9.069, 6.907, 8.35], [4.816, 9.271, 5.328], [0.094, 7.65, 10.43], [2.383, 7.527, 12.183], [6.957, 3.328, 11.941], [2.5, 8.381, 8.393], [2.096, 2.129, 6.728], [8.59, 2.023, 6.529], [3.961, 8.126, 12.404], [5.71, 4.23, 5.756], [5.738, 3.947, 9.02], [9.657, 4.594, 12.098], [8.559, 3.411, 12.001], [7.386, 0.536, 11.384], [3.132, 4.951, 11.824], [1.685, 7.072, 7.857], [0.053, 6.23, 6.119], [9.991, 10.393, 6.246], [1.025, 9.971, 6.471], [6.317, 4.156, 13.167], [6.66, 10.376, 8.707], [6.28, 5.552, 6.543], [3.852, 8.416, 7.511], [5.303, 1.534, 5.455], [3.381, 3.003, 6.303], [5.571, 2.79, 7.881], [1.128, 8.597, 5.643], [0.129, 1.39, 13.128], [5.718, 0.02, 5.902], [2.946, 6.941, 5.552], [2.87, 5.489, 17.97], [9.762, 1.856, 19.594], [6.437, 9.301, 21.852], [6.044, 5.565, 17.771], [1.038, 8.844, 16.474], [6.435, 4.054, 21.853], [1.213, 0.15, 20.049], [8.188, 3.728, 23.664], [8.187, 8.979, 23.665], [4.685, 5.168, 22.146], [8.242, 4.02, 15.738], [4.644, 0.151, 20.03], [1.282, 4.103, 18.299], [9.936, 9.302, 21.848], [1.194, 1.286, 23.611], [8.185, 10.417, 22.138], [3.526, 2.963, 15.393], [2.972, 1.406, 19.535], [6.356, 6.67, 19.335], [9.939, 1.328, 21.657], [4.688, 1.286, 23.611], [2.933, 4.055, 21.854], [3.74, 7.811, 17.008], [1.315, 2.683, 19.721], [4.687, 10.416, 22.139], [4.633, 2.694, 19.41], [1.184, 3.726, 23.672], [1.291, 6.259, 15.035], [5.499, 3.065, 16.548], [6.436, 6.578, 21.662], [2.936, 7.832, 23.243], [8.169, 0.293, 19.961], [2.935, 2.579, 23.238], [6.399, 1.682, 19.662], [9.936, 2.582, 23.239], [4.277, 4.868, 15.143], [0.893, 9.686, 18.241], [1.182, 8.979, 23.666], [1.186, 5.166, 22.146], [10.052, 6.725, 19.376], [1.566, 7.83, 18.95], [2.938, 1.332, 21.651], [9.982, 0.668, 17.94], [3.088, 6.67, 19.63], [4.682, 3.726, 23.667], [6.382, 4.668, 15.115], [1.828, 7.104, 16.716], [9.939, 4.051, 21.852], [8.179, 1.289, 23.609], [1.158, 5.416, 20.0], [1.192, 6.538, 23.615], [1.185, 10.418, 22.138], [2.752, 2.972, 17.343], [2.941, 6.582, 21.659], [2.934, 9.306, 21.856], [9.936, 6.578, 21.662], [8.188, 6.538, 23.617], [0.088, 2.97, 15.122], [4.744, 9.428, 18.129], [6.434, 1.328, 21.653], [4.687, 8.976, 23.665], [6.437, 7.83, 23.243], [8.015, 0.714, 16.182], [10.026, 3.24, 17.983], [9.936, 7.834, 23.241], [4.698, 5.378, 20.002], [4.86, 1.703, 14.505], [6.434, 2.581, 23.236], [8.188, 5.168, 22.144], [4.686, 6.535, 23.621], [7.997, 2.814, 19.571], [6.664, 8.393, 18.271], [6.132, 0.571, 18.022], [8.104, 9.888, 17.961], [5.339, 9.644, 16.105], [8.247, 5.999, 19.786], [5.169, 7.725, 15.505], [4.15, 7.365, 13.844], [4.582, 7.948, 19.579], [2.339, 1.656, 14.136], [9.627, 8.536, 18.666], [0.194, 5.881, 17.568], [2.902, 0.001, 18.055], [2.139, 3.927, 14.295], [2.832, 5.652, 13.576], [10.014, 5.099, 15.087], [4.637, 4.229, 18.049], [6.68, 1.716, 12.258], [9.216, 2.328, 16.372], [6.063, 1.025, 15.971], [0.512, 3.812, 12.559], [3.837, 1.106, 12.854]]}, "structure_after_r2SCAN": {"cell_angstrom": [10.5, 10.5, 29.0], "elements": "O Si O Si O O O O O O Si O Si O O O O Si O Si O O O Si O O Si O O O O Si Si Si O O Si O Si O O O O O O O Si Si Si O Si O Si Si O Si O O O O Si O Si Si O O O O O O Si O O Hf O O O O O O O Hf O O Hf O O Hf Hf Hf Hf O O O O O Hf O O O O O Hf O Hf Hf Hf O Hf O Hf Hf O O O Hf O Hf Hf O O O O Hf O O O O O O Hf O O Hf O O Hf O O Hf Hf O O O O In O O Sc O O O O O O O Sc In Sc O Sc Sc O Sc", "tags": "10001100010110110101101110011001111100011100111000100111100001000000010011211212221112221112221121211221212112211211211221221222211222112112221111111111111111111111", "positions_angstrom": [[1.571, 3.691, 9.879], [8.499, 0.38, 6.552], [6.005, 5.307, 8.144], [9.253, 5.872, 7.087], [6.91, 9.576, 11.859], [6.636, 3.685, 10.331], [2.183, 1.842, 8.332], [8.112, 10.235, 7.995], [0.698, 2.908, 6.412], [6.258, 8.954, 9.406], [9.8, 2.844, 7.259], [9.586, 5.343, 10.5], [1.039, 2.234, 9.395], [5.594, 0.103, 7.525], [3.421, 2.523, 11.393], [9.015, 0.42, 11.298], [1.512, 9.627, 8.001], [6.575, 8.314, 10.858], [10.091, 1.973, 8.596], [9.277, 6.849, 9.988], [4.207, 4.167, 9.507], [7.318, 10.379, 5.54], [6.786, 0.922, 9.912], [3.057, 3.899, 10.605], [6.799, 6.647, 14.778], [7.854, 5.862, 6.254], [1.434, 7.113, 6.238], [0.825, 9.656, 11.966], [2.556, 8.544, 9.987], [1.994, 0.681, 5.972], [9.397, 4.352, 7.625], [1.402, 8.376, 11.143], [0.036, 0.58, 11.789], [1.038, 2.81, 13.561], [9.399, 5.821, 13.078], [5.243, 7.604, 11.492], [5.011, 2.874, 6.337], [5.503, 6.865, 6.036], [4.252, 7.87, 6.044], [7.896, 7.378, 10.69], [4.004, 9.758, 12.38], [0.96, 1.254, 10.658], [9.069, 6.907, 8.35], [4.816, 9.271, 5.328], [0.098, 7.685, 10.488], [2.425, 7.637, 12.221], [6.971, 3.332, 11.887], [2.5, 8.381, 8.393], [2.096, 2.129, 6.728], [8.59, 2.023, 6.529], [4.022, 8.187, 12.433], [5.71, 4.23, 5.756], [5.738, 3.947, 9.02], [9.677, 4.673, 11.977], [8.551, 3.519, 12.036], [7.414, 0.533, 11.364], [3.056, 5.168, 11.58], [1.685, 7.072, 7.857], [0.053, 6.23, 6.119], [9.991, 10.393, 6.246], [1.025, 9.971, 6.471], [6.196, 4.173, 13.022], [6.66, 10.376, 8.707], [6.28, 5.552, 6.543], [3.852, 8.416, 7.511], [5.303, 1.534, 5.455], [3.381, 3.003, 6.303], [5.571, 2.79, 7.881], [1.128, 8.597, 5.643], [0.023, 1.504, 13.109], [5.718, 0.02, 5.902], [2.946, 6.941, 5.552], [2.746, 5.709, 17.486], [9.709, 2.11, 19.065], [6.383, 9.649, 21.303], [5.922, 5.904, 17.18], [1.056, 9.07, 15.955], [6.381, 4.402, 21.304], [1.14, 0.473, 19.492], [8.134, 4.076, 23.115], [8.133, 9.327, 23.116], [4.631, 5.516, 21.598], [8.201, 4.061, 15.419], [4.579, 0.503, 19.497], [1.177, 4.35, 17.852], [9.882, 9.65, 21.299], [1.14, 1.634, 23.062], [8.132, 10.765, 21.589], [3.532, 2.952, 15.151], [2.904, 1.778, 18.966], [6.311, 6.928, 18.85], [9.885, 1.675, 21.108], [4.634, 1.634, 23.062], [2.88, 4.403, 21.305], [3.678, 7.977, 16.941], [1.216, 3.003, 19.307], [4.634, 10.764, 21.59], [4.598, 3.03, 18.964], [1.13, 4.074, 23.123], [1.355, 6.283, 14.686], [5.513, 3.078, 16.261], [6.382, 6.926, 21.113], [2.882, 8.18, 22.694], [8.138, 0.562, 19.425], [2.882, 2.927, 22.69], [6.337, 2.001, 19.095], [9.883, 2.929, 22.69], [4.267, 4.937, 15.154], [0.873, 9.956, 17.698], [1.128, 9.327, 23.117], [1.132, 5.514, 21.597], [9.998, 7.024, 18.877], [1.442, 8.104, 18.493], [2.885, 1.68, 21.102], [9.966, 0.921, 17.393], [3.104, 7.048, 19.034], [4.628, 4.074, 23.118], [6.381, 4.771, 14.899], [1.814, 7.33, 16.238], [9.886, 4.399, 21.304], [8.125, 1.637, 23.06], [1.071, 5.715, 19.469], [1.138, 6.886, 23.066], [1.131, 10.766, 21.589], [2.704, 3.096, 17.109], [2.887, 6.93, 21.11], [2.881, 9.654, 21.308], [9.882, 6.926, 21.113], [8.134, 6.886, 23.068], [0.248, 3.314, 14.954], [4.682, 9.714, 17.756], [6.381, 1.676, 21.104], [4.634, 9.324, 23.116], [6.383, 8.178, 22.694], [8.029, 0.783, 15.641], [9.952, 3.471, 17.503], [9.883, 8.182, 22.692], [4.643, 5.692, 19.436], [4.762, 1.747, 14.151], [6.38, 2.929, 22.688], [8.134, 5.516, 21.595], [4.633, 6.883, 23.072], [7.948, 3.095, 19.082], [6.614, 8.531, 17.674], [6.159, 0.734, 17.55], [8.06, 10.085, 17.451], [5.269, 9.73, 15.732], [8.185, 6.264, 19.286], [5.375, 7.691, 15.54], [4.167, 7.465, 13.908], [4.644, 8.29, 19.276], [2.21, 1.644, 14.103], [9.57, 8.808, 18.132], [0.061, 6.153, 17.037], [2.866, 0.268, 17.552], [2.368, 3.908, 13.881], [2.909, 5.743, 13.387], [9.91, 5.343, 14.953], [4.534, 4.507, 17.508], [6.802, 1.73, 12.275], [9.256, 2.388, 15.867], [6.079, 1.054, 15.464], [0.526, 3.86, 12.36], [3.576, 1.113, 12.663]]}, "run_times": ["melt and quench of 2 cells with the learned potential PET-MAD, 64 runs (164 atoms): 2,433 to 5,319 s each on 4 vCPUs (AMD EPYC, Intel Xeon).", "r²SCAN relaxation, 126 runs (164 atoms): 102 to 1,076 s each on 16 vCPUs (AMD EPYC, Intel Xeon).", "HSE06 single point, 4 runs (164 atoms): 652 to 1,494 s each on 16 vCPUs (AMD EPYC, Intel Xeon)."]}